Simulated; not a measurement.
{"material": "Ti on AlP(110)", "family": "semiconductors under one contact", "design": {"semiconductor": "AlP", "face": "(110)", "contact": "Ti"}, "name": "Ti on AlP(110)", "semiconductor": "AlP", "semiconductor_face": "(110)", "contact": "Ti", "contact_structure": "hcp", "contact_space_group": "P6_3/mmc", "spin": "none, so any magnetic order is left out", "terminating_element": null, "segregated_element": null, "method": "Periodic cells of alternating semiconductor and contact, each with two interfaces and its own orientation of the contact, which takes the strain. The learned potential PET-MAD chose each cell's endings and arrangement. Our DFT code then relaxed all but the semiconductor's middle in r²SCAN (PAW, 480 eV). A barrier joins r²SCAN's Fermi level to the bulk's HSE06 band edges through the electrostatic potential in that middle, with spin–orbit coupling in the valence edge. It and the interface energy are means of the cell's two interfaces. The interface energy is against the bulk semiconductor and the strained contact, whose strain energy is the learned potential's, at the chemical potentials given, and against the pure element for any added atoms. A relaxation has settled once its forces are under 0.12 eV/Å and the next step promises under 0.03 eV, or once they are under 0.35 eV/Å and two steps have gained under 0.03 eV.", "check_against_measurements": {"summary": "The calculated electron barriers were compared with 84 published values, for cleanly laid metals and a few silicides on 16 semiconductors, and their difference between two semiconductors under one contact was 0.42 eV off (root mean square), or 0.38 eV without two partly finished cases. Diamond, SiC, GaN and ZnO were then set aside, as their barriers had been 0.6 to 1.2 eV off in separate checks of changing the contact, and on the other eleven it was 0.30 eV off, against 0.58 eV for predicting none, with barriers that were 0.16 eV too low on average, and nearly 0.4 eV on ZnS, ZnTe and CdTe. The difference between two contacts on one III–V crystal was worse than predicting none, and so was that between two nitrides or other such compounds on Si or Ge. On Ge, counting a later comparison, six of the seven contacts that were calculated under 0.35 eV measure 0.49 to 0.60. The ordered alloys, InAs, GaSb, AlSb, AlP, BP, BAs, BeTe, CdSe, the polar faces of CdS, compound contacts on any of these but Si and Ge, hole barriers, interface energies and the effect of changing the face are unchecked.", "properties": {"electron barrier": {"bar": "missed, with an error in a change of 0.42 eV, against a bar of 0.40 and 1.50 for predicting no change, once two partly finished cases are counted", "least_change_taken_as_resolved": "0.45 eV"}}, "failed": {"a barrier's change between two contacts on one III–V crystal": "an error in a change of 0.22 eV, against a bar of 0.40 and 0.17 for predicting no change", "a barrier's change between two nitrides or other such compounds on Si or Ge": "an error in a change of 0.36 eV, against a bar of 0.40 and 0.26 for predicting no change"}}, "notes": ["every interface is clean and at 0 K; the search lets the outer 3 to 4 Å of each crystal mix, which for a reactive metal can take up most or all of the contact, as that may be only 11 Å thick", "the search is short and can miss the lowest arrangement, and the barriers have no image lowering or band bending", "the k-mesh is shifted to leave out the zone's centre, so states at a band's very edge aren't sampled; a negative barrier means that the Fermi level lies in the band, and its size is rough", "VASP supplied the band edges' small steps from the k-mesh to the true extrema, and the spin–orbit shift"], "caution": "Some of these results are doubtful; see the notes after them.", "electron_barrier_eV": 0.42, "hole_barrier_eV": 1.84, "hse06_band_gap_eV": 2.26, "interface_energy_J_per_m2": -1.05, "values_are": "means over the cells", "cells_without_a_result": 0, "barrier_standard_error_eV": 0.07, "barrier_standard_error_is": "from the 0.14 eV by which such a contact's cells usually scatter", "chemical_potentials_against_the_elements_eV": {"Al": -0.75, "P": -0.75, "Ti": 0.0}, "cells": [{"contact_face": "(10-11)", "contact_strains_percent": [6.4, -3.9], "area_angstrom2": 63.5, "formula": "Al38P45Ti47", "electron_barrier_eV": 0.48, "hole_barrier_eV": 1.78, "interface_energy_J_per_m2": -1.15, "rough_electron_barriers_at_the_semiconductors_upper_and_lower_faces_from_the_field_in_its_middle_eV": [0.64, 0.32], "k_mesh": [4, 4, 1], "largest_force_eV_per_angstrom": 0.111, "relaxation_settled": true, "thickest_mixed_layer_angstrom": 2.6, "contact_atoms": 47, "contact_atoms_over_3.6_angstrom_from_the_semiconductors": 17, "structure_from_the_learned_potential": {"lattice_angstrom": [[3.869, 5.472, 0.0], [-7.738, 5.472, 0.0], [1.207, 2.35, 37.748]], "species": ["Ti", "Ti", "Ti", "Ti", "Ti", "Ti", "Ti", "Ti", "P", "P", "P", "Ti", "Ti", "Ti", "Ti", "P", "Ti", "Ti", "Al", "Ti", "Al", "P", "Al", "P", "Al", "P", "P", "P", "P", "Al", "Al", "Al", "Al", "Al", "Al", "P", "P", "P", "Al", "P", "Al", "P", "Al", "P", "Al", "P", "Al", "P", "Al", "P", "Al", "P", "Al", "P", "Al", "P", "Al", "P", "Al", "P", "Al", "P", "Al", "P", "Al", "P", "Al", "P", "Al", "P", "Al", "P", "Al", "P", "Al", "P", "Al", "P", "Al", "P", "P", "P", "P", "Al", "Al", "Al", "Al", "Al", "P", "Al", "P", "P", "Al", "Ti", "Ti", "P", "Ti", "Ti", "Ti", "Ti", "P", "P", "Ti", "P", "P", "Ti", "Ti", "Ti", "Ti", "Ti", "Ti", "Ti", "Ti", "Ti", "Ti", "Ti", "Ti", "Ti", "Ti", "Ti", "Ti", "Ti", "Ti", "Ti", "Ti", "Ti", "Ti", "Ti", "Ti", "Ti"], "cartesian_positions_angstrom": [[-3.093, 5.159, -16.67], [3.753, 5.2, -16.64], [-3.324, 7.925, -16.485], [-1.445, 2.203, -16.253], [-6.229, 7.36, -16.04], [-0.674, 6.853, -15.981], [-5.534, 4.664, -15.528], [1.246, 4.642, -15.513], [-1.279, 4.517, -15.189], [1.337, 6.73, -14.337], [-1.847, 8.09, -14.146], [-3.392, 6.137, -14.105], [-3.292, 3.453, -14.046], [-4.316, 8.741, -13.955], [3.686, 5.853, -13.894], [-5.736, 6.708, -13.682], [0.026, 2.954, -13.696], [-0.8, 5.847, -13.128], [1.622, 4.957, -12.728], [-5.475, 4.554, -12.581], [-1.884, 2.124, -11.982], [-3.076, 4.751, -11.968], [-2.756, 7.506, -11.853], [-3.89, 9.749, -11.662], [-5.775, 8.042, -11.595], [-0.051, 3.984, -11.401], [-1.923, 6.921, -9.67], [-5.755, 6.723, -9.672], [1.895, 6.877, -9.69], [-3.737, 5.419, -9.714], [-3.931, 10.974, -9.616], [-0.017, 5.49, -9.587], [-5.799, 8.183, -7.734], [-1.928, 2.739, -7.729], [-1.938, 8.248, -7.724], [-3.85, 4.095, -7.764], [-3.889, 9.573, -7.732], [0.007, 4.089, -7.701], [-3.858, 5.473, -5.804], [-1.928, 6.846, -5.821], [-7.746, 5.474, -5.784], [-5.803, 6.823, -5.811], [0.003, 5.474, -5.777], [-1.934, 1.364, -5.812], [-1.935, 8.208, -3.869], [-3.869, 4.104, -3.869], [1.935, 2.736, -3.869], [-3.869, 9.576, -3.869], [-1.935, 2.736, -3.869], [0.0, 4.104, -3.869], [-3.869, 5.472, -1.935], [-1.935, 6.84, -1.935], [-7.738, 5.472, -1.935], [-5.804, 6.84, -1.935], [0.0, 5.472, -1.935], [-1.935, 1.368, -1.935], [-1.935, 8.208, 0.0], [-3.869, 4.104, 0.0], [-5.804, 8.208, 0.0], [-3.869, 9.576, 0.0], [-1.935, 2.736, 0.0], [0.0, 4.104, 0.0], [-3.869, 5.472, 1.935], [-1.935, 6.84, 1.935], [-7.738, 5.472, 1.935], [-5.804, 6.84, 1.935], [0.0, 5.472, 1.935], [-1.935, 1.368, 1.935], [-1.935, 8.208, 3.869], [-3.869, 4.104, 3.869], [-5.804, 8.208, 3.869], [-3.869, 9.576, 3.869], [-1.935, 2.736, 3.869], [0.0, 4.104, 3.869], [-3.86, 5.461, 5.801], [-1.931, 6.84, 5.804], [-7.759, 5.462, 5.797], [-5.814, 6.805, 5.789], [0.0, 5.486, 5.784], [-1.936, 1.382, 5.835], [-3.903, 9.515, 7.71], [-0.002, 4.135, 7.75], [-3.86, 4.128, 7.78], [-1.915, 8.216, 7.72], [-5.864, 8.185, 7.693], [-1.927, 2.738, 7.78], [-3.865, 5.687, 9.579], [0.105, 5.496, 9.7], [-6.032, 6.787, 9.62], [-3.942, 10.603, 9.803], [-1.845, 6.959, 9.723], [-1.805, 1.465, 9.829], [-4.999, 8.257, 11.198], [-0.03, 3.039, 11.186], [-2.228, 8.71, 11.5], [-4.084, 4.818, 11.782], [-1.608, 5.535, 11.883], [-2.898, 2.598, 11.812], [1.917, 5.273, 11.961], [-6.371, 5.91, 12.376], [-0.832, 1.738, 13.06], [-3.974, 9.434, 13.132], [-3.678, 6.894, 13.211], [-1.18, 7.55, 13.26], [-0.056, 4.547, 13.443], [1.588, 2.748, 13.749], [-3.784, 4.083, 14.193], [0.895, 6.705, 14.221], [-0.312, 0.212, 14.918], [-1.286, 3.127, 15.228], [-1.727, 5.902, 15.027], [-2.49, 8.814, 14.971], [-5.325, 6.208, 15.307], [1.039, 4.412, 15.729], [-4.573, 8.412, 16.863], [2.389, 5.834, 17.391], [-3.396, 2.212, 16.852], [-3.51, 5.01, 17.002], [0.536, 2.085, 17.239], [-0.74, 5.101, 17.493], [-2.224, 7.378, 17.63], [-6.405, 4.739, 17.345], [1.272, 3.966, 19.118], [0.542, 6.61, 19.836], [-4.44, 3.557, 19.186], [-4.952, 6.44, 19.124], [-1.53, 2.939, 19.129], [-2.407, 5.459, 19.692], [-3.745, 8.772, 19.454], [-0.32, 0.52, 19.611]]}, "structure_relaxed_in_r2scan": {"lattice_angstrom": [[3.869, 5.472, 0.0], [-7.738, 5.472, 0.0], [1.211, 2.366, 37.751]], "species": ["Ti", "Ti", "Ti", "Ti", "Ti", "Ti", "Ti", "Ti", "P", "P", "P", "Ti", "Ti", "Ti", "Ti", "P", "Ti", "Ti", "Al", "Ti", "Al", "P", "Al", "P", "Al", "P", "P", "P", "P", "Al", "Al", "Al", "Al", "Al", "Al", "P", "P", "P", "Al", "P", "Al", "P", "Al", "P", "Al", "P", "Al", "P", "Al", "P", "Al", "P", "Al", "P", "Al", "P", "Al", "P", "Al", "P", "Al", "P", "Al", "P", "Al", "P", "Al", "P", "Al", "P", "Al", "P", "Al", "P", "Al", "P", "Al", "P", "Al", "P", "P", "P", "P", "Al", "Al", "Al", "Al", "Al", "P", "Al", "P", "P", "Al", "Ti", "Ti", "P", "Ti", "Ti", "Ti", "Ti", "P", "P", "Ti", "P", "P", "Ti", "Ti", "Ti", "Ti", "Ti", "Ti", "Ti", "Ti", "Ti", "Ti", "Ti", "Ti", "Ti", "Ti", "Ti", "Ti", "Ti", "Ti", "Ti", "Ti", "Ti", "Ti", "Ti", "Ti", "Ti"], "cartesian_positions_angstrom": [[-3.118, 5.158, -16.685], [3.727, 5.198, -16.664], [-3.322, 7.926, -16.488], [-1.467, 2.147, -16.227], [-6.229, 7.323, -16.05], [-0.715, 6.798, -15.984], [-5.536, 4.615, -15.531], [1.249, 4.62, -15.5], [-1.292, 4.483, -15.193], [1.276, 6.706, -14.282], [-1.873, 8.054, -14.142], [-3.375, 6.105, -14.084], [-3.268, 3.45, -14.023], [-4.363, 8.709, -13.996], [3.696, 5.852, -13.902], [-5.732, 6.674, -13.693], [0.075, 2.981, -13.701], [-0.829, 5.811, -13.127], [1.633, 4.942, -12.715], [-5.486, 4.539, -12.574], [-1.834, 2.24, -11.96], [-3.071, 4.73, -11.937], [-2.731, 7.565, -11.862], [-3.885, 9.798, -11.697], [-5.736, 8.017, -11.618], [-0.013, 3.988, -11.379], [-1.921, 6.927, -9.681], [-5.753, 6.738, -9.666], [1.901, 6.885, -9.703], [-3.74, 5.429, -9.722], [-3.924, 10.977, -9.644], [-0.013, 5.504, -9.6], [-5.799, 8.192, -7.752], [-1.927, 2.749, -7.745], [-1.934, 8.252, -7.74], [-3.851, 4.108, -7.76], [-3.886, 9.582, -7.742], [0.009, 4.103, -7.704], [-3.857, 5.477, -5.815], [-1.928, 6.856, -5.816], [-7.745, 5.475, -5.8], [-5.801, 6.835, -5.81], [0.004, 5.479, -5.787], [-1.933, 1.375, -5.811], [-1.935, 8.208, -3.869], [-3.869, 4.104, -3.869], [1.935, 2.736, -3.869], [-3.869, 9.576, -3.869], [-1.935, 2.736, -3.869], [0.0, 4.104, -3.869], [-3.869, 5.472, -1.935], [-1.935, 6.84, -1.935], [-7.738, 5.472, -1.935], [-5.804, 6.84, -1.935], [0.0, 5.472, -1.935], [-1.935, 1.368, -1.935], [-1.935, 8.208, 0.0], [-3.869, 4.104, 0.0], [-5.804, 8.208, 0.0], [-3.869, 9.576, 0.0], [-1.935, 2.736, 0.0], [0.0, 4.104, 0.0], [-3.869, 5.472, 1.935], [-1.935, 6.84, 1.935], [-7.738, 5.472, 1.935], [-5.804, 6.84, 1.935], [0.0, 5.472, 1.935], [-1.935, 1.368, 1.935], [-1.935, 8.208, 3.869], [-3.869, 4.104, 3.869], [-5.804, 8.208, 3.869], [-3.869, 9.576, 3.869], [-1.935, 2.736, 3.869], [0.0, 4.104, 3.869], [-3.854, 5.466, 5.811], [-1.928, 6.849, 5.801], [-7.747, 5.465, 5.811], [-5.804, 6.815, 5.772], [0.004, 5.492, 5.798], [-1.928, 1.387, 5.828], [-3.884, 9.546, 7.722], [0.013, 4.146, 7.743], [-3.842, 4.128, 7.772], [-1.909, 8.229, 7.728], [-5.837, 8.215, 7.669], [-1.909, 2.748, 7.787], [-3.852, 5.671, 9.594], [0.128, 5.454, 9.743], [-5.978, 6.793, 9.54], [-3.892, 10.637, 9.842], [-1.845, 6.956, 9.714], [-1.793, 1.464, 9.81], [-5.052, 8.218, 11.212], [-0.076, 2.968, 11.217], [-2.249, 8.725, 11.508], [-4.101, 4.806, 11.785], [-1.617, 5.522, 11.859], [-2.93, 2.59, 11.8], [1.899, 5.272, 11.975], [-6.384, 5.878, 12.467], [-0.88, 1.71, 13.102], [-4.018, 9.409, 13.135], [-3.704, 6.869, 13.247], [-1.193, 7.537, 13.264], [-0.098, 4.536, 13.445], [1.552, 2.733, 13.761], [-3.782, 4.06, 14.197], [0.857, 6.675, 14.302], [-0.327, 0.19, 14.946], [-1.301, 3.111, 15.308], [-1.767, 5.876, 15.025], [-2.5, 8.843, 14.939], [-5.346, 6.195, 15.278], [1.042, 4.368, 15.736], [-4.546, 8.367, 16.859], [2.377, 5.822, 17.408], [-3.348, 2.225, 16.936], [-3.535, 5.018, 17.012], [0.573, 2.078, 17.246], [-0.701, 5.143, 17.499], [-2.181, 7.387, 17.668], [-6.404, 4.744, 17.332], [1.288, 3.98, 19.117], [0.551, 6.619, 19.865], [-4.491, 3.575, 19.226], [-4.991, 6.418, 19.1], [-1.502, 2.988, 19.162], [-2.448, 5.431, 19.706], [-3.728, 8.776, 19.459], [-0.33, 0.529, 19.593]]}}, {"contact_face": "(10-11)", "contact_strains_percent": [6.4, -3.9], "area_angstrom2": 63.5, "formula": "Al41P48Ti49", "electron_barrier_eV": 0.44, "hole_barrier_eV": 1.82, "interface_energy_J_per_m2": -1.11, "k_mesh": [4, 4, 1], "largest_force_eV_per_angstrom": 0.093, "relaxation_settled": true, "thickest_mixed_layer_angstrom": 3.7, "contact_atoms": 49, "contact_atoms_over_3.6_angstrom_from_the_semiconductors": 15, "structure_from_the_learned_potential": {"lattice_angstrom": [[3.869, 5.472, 0.0], [-7.738, 5.472, 0.0], [1.155, 0.693, 40.373]], "species": ["Ti", "Ti", "Ti", "Ti", "Ti", "Ti", "Ti", "Ti", "P", "Ti", "P", "Al", "P", "Ti", "Ti", "Ti", "Ti", "Ti", "P", "P", "Ti", "P", "Ti", "Al", "Al", "Al", "P", "P", "P", "Al", "P", "P", "Al", "Al", "Al", "Al", "Al", "P", "P", "P", "Al", "P", "Al", "P", "Al", "P", "Al", "P", "Al", "P", "Al", "P", "Al", "P", "Al", "P", "Al", "P", "Al", "P", "Al", "P", "Al", "P", "Al", "P", "Al", "P", "Al", "P", "Al", "P", "Al", "P", "Al", "P", "Al", "P", "Al", "P", "Al", "P", "P", "P", "P", "Al", "Al", "Al", "Al", "P", "Al", "Al", "P", "P", "P", "Al", "Al", "Ti", "P", "P", "Al", "Al", "P", "Ti", "Ti", "Ti", "Ti", "Ti", "Ti", "Ti", "P", "P", "Ti", "P", "Ti", "Ti", "Ti", "Ti", "Ti", "Ti", "Ti", "Ti", "Ti", "Ti", "Ti", "Ti", "Ti", "Ti", "Ti", "Ti", "Ti", "Ti", "Ti", "Ti", "Ti", "Ti", "Ti", "Ti"], "cartesian_positions_angstrom": [[-1.029, 7.705, -17.224], [-1.559, 2.288, -17.17], [-3.811, 7.694, -16.863], [2.297, 4.841, -17.14], [-6.698, 4.987, -16.821], [-0.551, 4.939, -16.729], [1.21, 2.341, -16.447], [-3.942, 4.806, -16.524], [-2.14, 3.848, -15.286], [0.662, 7.062, -15.2], [-1.898, 8.895, -15.119], [-0.618, 0.753, -14.999], [1.238, 4.539, -14.965], [-2.256, 6.322, -14.647], [-4.375, 8.892, -14.267], [-5.856, 5.826, -14.123], [-0.39, 3.168, -13.802], [-3.742, 4.099, -13.513], [-0.281, 7.014, -13.041], [-3.944, 6.755, -12.892], [1.739, 5.487, -12.721], [-3.623, 10.309, -12.227], [-2.107, 8.359, -12.133], [-6.131, 7.587, -12.0], [-1.947, 5.46, -11.94], [-1.998, 2.597, -11.583], [0.065, 4.067, -11.468], [-3.832, 4.008, -11.113], [-1.929, 6.97, -9.826], [-3.778, 10.881, -9.826], [-5.807, 6.896, -9.732], [1.99, 6.722, -9.648], [-0.031, 5.513, -9.574], [-3.848, 5.608, -9.462], [-5.826, 8.235, -7.78], [-1.934, 2.716, -7.727], [-1.905, 8.226, -7.754], [-3.851, 9.555, -7.835], [-0.029, 4.108, -7.699], [-3.846, 4.112, -7.646], [-3.869, 5.493, -5.75], [-1.932, 6.851, -5.824], [-7.722, 5.451, -5.838], [-5.807, 6.855, -5.84], [-0.006, 5.483, -5.77], [-1.924, 1.345, -5.807], [-1.935, 8.208, -3.869], [-3.869, 4.104, -3.869], [1.935, 2.736, -3.869], [-3.869, 9.576, -3.869], [-1.935, 2.736, -3.869], [0.0, 4.104, -3.869], [-3.869, 5.472, -1.935], [-1.935, 6.84, -1.935], [-7.738, 5.472, -1.935], [-5.804, 6.84, -1.935], [0.0, 5.472, -1.935], [-1.935, 1.368, -1.935], [-1.935, 8.208, 0.0], [-3.869, 4.104, 0.0], [-5.804, 8.208, 0.0], [-3.869, 9.576, 0.0], [-1.935, 2.736, 0.0], [0.0, 4.104, 0.0], [-3.869, 5.472, 1.935], [-1.935, 6.84, 1.935], [-7.738, 5.472, 1.935], [-5.804, 6.84, 1.935], [0.0, 5.472, 1.935], [-1.935, 1.368, 1.935], [-1.935, 8.208, 3.869], [-3.869, 4.104, 3.869], [-5.804, 8.208, 3.869], [-3.869, 9.576, 3.869], [-1.935, 2.736, 3.869], [0.0, 4.104, 3.869], [-3.855, 5.457, 5.816], [-1.932, 6.84, 5.814], [-7.74, 5.501, 5.747], [-5.79, 6.83, 5.784], [-0.021, 5.452, 5.814], [-1.956, 1.36, 5.842], [-3.863, 9.595, 7.645], [-0.03, 4.056, 7.77], [-3.852, 4.101, 7.801], [-5.788, 8.242, 7.667], [-1.93, 8.223, 7.727], [-1.966, 2.683, 7.81], [-3.836, 11.052, 9.472], [-5.766, 6.88, 9.57], [-0.074, 5.427, 9.687], [-3.86, 5.491, 9.734], [-1.92, 6.862, 9.674], [1.891, 6.817, 9.852], [-3.721, 9.565, 11.276], [-1.736, 8.334, 11.497], [-5.576, 7.86, 11.706], [1.888, 5.1, 11.86], [-3.877, 4.399, 11.852], [-0.405, 4.519, 11.926], [-2.007, 2.205, 12.306], [-7.314, 5.956, 12.845], [-2.14, 7.022, 13.458], [-4.53, 6.242, 13.593], [-3.767, 8.842, 13.695], [0.394, 3.056, 13.774], [-2.128, 4.565, 13.667], [0.112, 5.976, 13.92], [-0.458, 8.663, 14.201], [2.448, 5.25, 14.787], [-1.907, 2.3, 14.831], [-5.583, 8.102, 15.352], [-6.277, 5.32, 15.325], [-3.751, 5.095, 15.544], [-2.017, 6.868, 15.97], [-0.091, 1.621, 16.626], [0.661, 6.926, 16.752], [-1.905, 3.999, 16.679], [-3.982, 9.442, 16.916], [-4.585, 6.749, 17.076], [0.837, 4.188, 16.929], [-4.908, 3.707, 17.188], [2.227, 5.696, 18.803], [-0.771, 5.699, 18.796], [-6.474, 5.517, 18.763], [-3.584, 5.3, 19.103], [-5.459, 8.269, 19.14], [-0.628, 2.874, 19.103], [-2.605, 7.991, 19.074], [-3.426, 2.598, 19.402], [0.851, 4.375, 21.084], [-2.167, 4.287, 21.235], [-4.085, 9.605, 21.014], [-5.214, 4.238, 21.147], [-6.735, 6.907, 21.248], [-1.9, 1.469, 21.398], [-3.954, 6.788, 21.462], [-1.138, 6.765, 21.49]]}, "structure_relaxed_in_r2scan": {"lattice_angstrom": [[3.869, 5.472, 0.0], [-7.738, 5.472, 0.0], [1.22, 0.703, 40.315]], "species": ["Ti", "Ti", "Ti", "Ti", "Ti", "Ti", "Ti", "Ti", "P", "Ti", "P", "Al", "P", "Ti", "Ti", "Ti", "Ti", "Ti", "P", "P", "Ti", "P", "Ti", "Al", "Al", "Al", "P", "P", "P", "Al", "P", "P", "Al", "Al", "Al", "Al", "Al", "P", "P", "P", "Al", "P", "Al", "P", "Al", "P", "Al", "P", "Al", "P", "Al", "P", "Al", "P", "Al", "P", "Al", "P", "Al", "P", "Al", "P", "Al", "P", "Al", "P", "Al", "P", "Al", "P", "Al", "P", "Al", "P", "Al", "P", "Al", "P", "Al", "P", "Al", "P", "P", "P", "P", "Al", "Al", "Al", "Al", "P", "Al", "Al", "P", "P", "P", "Al", "Al", "Ti", "P", "P", "Al", "Al", "P", "Ti", "Ti", "Ti", "Ti", "Ti", "Ti", "Ti", "P", "P", "Ti", "P", "Ti", "Ti", "Ti", "Ti", "Ti", "Ti", "Ti", "Ti", "Ti", "Ti", "Ti", "Ti", "Ti", "Ti", "Ti", "Ti", "Ti", "Ti", "Ti", "Ti", "Ti", "Ti", "Ti", "Ti"], "cartesian_positions_angstrom": [[-1.057, 7.725, -17.205], [-1.555, 2.287, -17.191], [-3.848, 7.678, -16.879], [2.258, 4.91, -17.137], [-6.719, 4.995, -16.855], [-0.59, 4.942, -16.747], [1.171, 2.319, -16.449], [-3.924, 4.804, -16.52], [-2.128, 3.81, -15.243], [0.637, 7.038, -15.206], [-1.986, 8.914, -15.096], [-0.65, 0.735, -14.985], [1.214, 4.516, -14.984], [-2.257, 6.336, -14.657], [-4.446, 8.875, -14.258], [-5.928, 5.827, -14.04], [-0.344, 3.128, -13.761], [-3.774, 4.057, -13.517], [-0.297, 6.994, -13.031], [-3.941, 6.698, -12.934], [1.739, 5.476, -12.719], [-3.766, 10.159, -12.123], [-2.117, 8.39, -12.183], [-5.889, 7.871, -11.959], [-1.975, 5.466, -11.971], [-2.0, 2.6, -11.549], [0.007, 4.077, -11.44], [-3.845, 3.97, -11.095], [-1.901, 6.956, -9.833], [-3.744, 10.883, -9.81], [-5.784, 6.929, -9.748], [2.012, 6.7, -9.634], [-0.014, 5.509, -9.565], [-3.838, 5.616, -9.49], [-5.803, 8.24, -7.782], [-1.932, 2.716, -7.749], [-1.898, 8.228, -7.777], [-3.834, 9.566, -7.816], [-0.02, 4.1, -7.696], [-3.842, 4.121, -7.667], [-3.862, 5.491, -5.766], [-1.926, 6.857, -5.827], [-7.716, 5.456, -5.842], [-5.797, 6.859, -5.834], [-0.002, 5.481, -5.784], [-1.92, 1.353, -5.808], [-1.935, 8.208, -3.869], [-3.869, 4.104, -3.869], [1.935, 2.736, -3.869], [-3.869, 9.576, -3.869], [-1.935, 2.736, -3.869], [0.0, 4.104, -3.869], [-3.869, 5.472, -1.935], [-1.935, 6.84, -1.935], [-7.738, 5.472, -1.935], [-5.804, 6.84, -1.935], [0.0, 5.472, -1.935], [-1.935, 1.368, -1.935], [-1.935, 8.208, 0.0], [-3.869, 4.104, 0.0], [-5.804, 8.208, 0.0], [-3.869, 9.576, 0.0], [-1.935, 2.736, 0.0], [0.0, 4.104, 0.0], [-3.869, 5.472, 1.935], [-1.935, 6.84, 1.935], [-7.738, 5.472, 1.935], [-5.804, 6.84, 1.935], [0.0, 5.472, 1.935], [-1.935, 1.368, 1.935], [-1.935, 8.208, 3.869], [-3.869, 4.104, 3.869], [-5.804, 8.208, 3.869], [-3.869, 9.576, 3.869], [-1.935, 2.736, 3.869], [0.0, 4.104, 3.869], [-3.854, 5.455, 5.834], [-1.93, 6.844, 5.813], [-7.736, 5.504, 5.76], [-5.786, 6.84, 5.784], [-0.013, 5.456, 5.828], [-1.95, 1.371, 5.839], [-3.85, 9.602, 7.652], [-0.022, 4.068, 7.774], [-3.844, 4.108, 7.812], [-5.78, 8.252, 7.679], [-1.918, 8.226, 7.741], [-1.956, 2.687, 7.829], [-3.838, 11.052, 9.495], [-5.757, 6.881, 9.567], [-0.061, 5.432, 9.706], [-3.853, 5.489, 9.774], [-1.91, 6.863, 9.678], [1.901, 6.823, 9.856], [-3.681, 9.524, 11.25], [-1.705, 8.282, 11.549], [-5.561, 7.853, 11.698], [1.919, 5.09, 11.908], [-3.877, 4.41, 11.89], [-0.379, 4.508, 11.933], [-2.008, 2.201, 12.322], [-7.233, 5.935, 12.82], [-2.141, 7.015, 13.521], [-4.514, 6.25, 13.614], [-3.728, 8.86, 13.694], [0.428, 3.03, 13.782], [-2.098, 4.566, 13.704], [0.132, 5.961, 13.916], [-0.437, 8.632, 14.21], [2.471, 5.301, 14.796], [-1.873, 2.323, 14.859], [-5.562, 8.126, 15.359], [-6.312, 5.376, 15.31], [-3.784, 5.072, 15.563], [-2.047, 6.821, 16.018], [-0.05, 1.621, 16.649], [0.616, 6.957, 16.709], [-1.971, 3.983, 16.736], [-4.018, 9.445, 16.927], [-4.619, 6.741, 17.106], [0.748, 4.26, 16.804], [-5.024, 3.713, 17.196], [2.181, 5.728, 18.713], [-0.772, 5.693, 18.792], [-6.558, 5.448, 18.814], [-3.625, 5.212, 19.045], [-5.5, 8.405, 19.074], [-0.648, 2.902, 19.092], [-2.617, 7.997, 19.101], [-3.462, 2.606, 19.379], [0.815, 4.4, 21.019], [-2.162, 4.287, 21.181], [-4.102, 9.574, 21.039], [-5.262, 4.236, 21.127], [-6.696, 6.96, 21.19], [-1.885, 1.532, 21.375], [-3.919, 6.716, 21.399], [-1.106, 6.793, 21.456]]}}, {"contact_face": "(0001)", "contact_strains_percent": [4.9, -1.6], "area_angstrom2": 84.7, "formula": "Al45P52Ti65", "electron_barrier_eV": 0.36, "hole_barrier_eV": 1.9, "interface_energy_J_per_m2": -0.94, "rough_electron_barriers_at_the_semiconductors_upper_and_lower_faces_from_the_field_in_its_middle_eV": [0.18, 0.53], "depth_of_the_deepest_atom_whose_bonding_differs_from_the_bulks_angstrom": 3.8, "k_mesh": [4, 2, 1], "largest_force_eV_per_angstrom": 0.094, "relaxation_settled": true, "thickest_mixed_layer_angstrom": 2.9, "contact_atoms": 65, "contact_atoms_over_3.6_angstrom_from_the_semiconductors": 24, "structure_from_the_learned_potential": {"lattice_angstrom": [[7.738, 0.0, 0.0], [0.0, 10.944, 0.0], [1.587, 5.041, 35.579]], "species": ["Ti", "Ti", "Ti", "Ti", "Ti", "Ti", "Ti", "Ti", "Ti", "Ti", "Ti", "P", "P", "P", "P", "Ti", "Ti", "Ti", "Ti", "Ti", "Ti", "Ti", "Ti", "Ti", "P", "Ti", "Ti", "Al", "P", "P", "P", "P", "Al", "Al", "Al", "Al", "Al", "P", "Al", "Al", "P", "P", "P", "Al", "P", "Al", "P", "Al", "P", "Al", "P", "Al", "P", "Al", "P", "Al", "P", "Al", "P", "Al", "P", "Al", "P", "Al", "P", "Al", "P", "Al", "P", "Al", "P", "Al", "P", "Al", "P", "Al", "P", "Al", "P", "Al", "P", "Al", "P", "Al", "P", "Al", "P", "Al", "P", "Al", "P", "Al", "P", "Al", "P", "Al", "P", "Al", "P", "P", "P", "Al", "P", "Al", "Al", "Al", "P", "Al", "Al", "Al", "P", "P", "P", "Al", "P", "Al", "Ti", "Ti", "Ti", "Ti", "Ti", "Ti", "Ti", "Ti", "Ti", "Ti", "P", "P", "P", "Ti", "Ti", "Ti", "Ti", "Ti", "Ti", "Ti", "Ti", "Ti", "Ti", "Ti", "Ti", "Ti", "Ti", "Ti", "Ti", "Ti", "Ti", "Ti", "Ti", "Ti", "Ti", "Ti", "Ti", "Ti", "Ti", "Ti", "Ti", "Ti", "Ti", "Ti", "Ti", "Ti"], "cartesian_positions_angstrom": [[3.736, 3.089, -14.788], [2.063, 7.989, -14.504], [5.233, 9.248, -14.56], [2.951, 10.703, -14.517], [5.802, 1.162, -14.34], [7.182, 7.147, -14.324], [6.427, 4.186, -14.369], [1.117, 2.018, -14.035], [4.479, 6.588, -14.331], [0.065, 10.135, -13.979], [1.678, 5.148, -13.866], [4.198, 4.634, -13.019], [3.628, 1.445, -12.967], [3.546, 8.8, -12.646], [0.144, 3.783, -12.376], [5.876, 8.16, -11.982], [1.039, 7.891, -11.931], [2.497, 3.186, -11.799], [5.457, 2.838, -11.923], [6.222, 5.57, -11.847], [5.144, 10.748, -11.923], [-0.069, 1.434, -11.639], [2.098, 10.808, -11.747], [3.272, 6.425, -11.677], [7.507, 9.926, -11.523], [1.052, 4.743, -10.224], [3.523, 8.757, -10.169], [4.129, 4.411, -10.018], [5.017, 6.839, -9.956], [1.798, 1.781, -9.778], [5.859, 1.519, -9.788], [1.911, 6.988, -9.666], [3.768, 0.401, -9.58], [0.051, 11.033, -9.399], [7.327, 6.932, -9.857], [5.747, 8.108, -7.856], [5.883, 2.778, -7.724], [0.026, 4.209, -7.861], [1.934, 8.249, -7.643], [1.896, 2.811, -7.608], [3.866, 9.659, -7.786], [3.905, 4.058, -7.689], [7.693, 9.546, -7.652], [-0.022, 0.011, -5.745], [5.798, 6.853, -5.841], [-0.004, 5.461, -5.852], [5.819, 1.379, -5.815], [3.891, 0.021, -5.773], [1.949, 6.819, -5.795], [3.894, 5.472, -5.799], [1.929, 1.332, -5.79], [1.935, 2.736, -3.869], [0.0, 9.576, -3.869], [1.935, 8.208, -3.869], [0.0, 4.104, -3.869], [5.804, 2.736, -3.869], [3.869, 9.576, -3.869], [5.804, 8.208, -3.869], [3.869, 4.104, -3.869], [3.869, 5.472, -1.935], [1.935, 1.368, -1.935], [3.869, 10.944, -1.935], [1.935, 6.84, -1.935], [0.0, 5.472, -1.935], [5.804, 1.368, -1.935], [0.0, 10.944, -1.935], [5.804, 6.84, -1.935], [5.804, 8.208, 0.0], [3.869, 4.104, 0.0], [5.804, 2.736, 0.0], [3.869, 9.576, 0.0], [1.935, 8.208, 0.0], [0.0, 4.104, 0.0], [1.935, 2.736, 0.0], [0.0, 9.576, 0.0], [0.0, 0.0, 1.935], [5.804, 6.84, 1.935], [0.0, 5.472, 1.935], [5.804, 1.368, 1.935], [3.869, 0.0, 1.935], [1.935, 6.84, 1.935], [3.869, 5.472, 1.935], [1.935, 1.368, 1.935], [1.935, 2.736, 3.869], [0.0, 9.576, 3.869], [1.935, 8.208, 3.869], [0.0, 4.104, 3.869], [5.804, 2.736, 3.869], [3.869, 9.576, 3.869], [5.804, 8.208, 3.869], [3.869, 4.104, 3.869], [3.853, 5.551, 5.737], [1.95, 1.275, 5.791], [3.888, -0.07, 5.827], [1.923, 6.917, 5.858], [-0.011, 5.574, 5.7], [5.797, 1.3, 5.824], [-0.003, -0.056, 5.822], [5.792, 6.916, 5.859], [7.703, 4.05, 7.438], [3.838, 4.122, 7.572], [1.922, 2.764, 7.588], [0.011, 9.652, 7.889], [5.754, 2.745, 7.68], [5.886, 8.153, 7.888], [1.9, 8.186, 7.88], [3.868, 9.58, 7.968], [0.045, 4.848, 9.568], [3.812, 5.106, 9.688], [0.046, 0.274, 9.762], [1.87, 1.944, 9.805], [1.886, 6.681, 9.837], [5.923, 6.709, 9.922], [3.479, 10.988, 10.113], [5.832, 2.128, 9.956], [4.074, 8.452, 10.23], [5.715, 4.649, 11.56], [0.211, 2.837, 11.579], [3.619, 2.601, 11.598], [1.379, 8.757, 11.363], [5.905, 0.275, 11.769], [0.371, 6.054, 11.836], [1.54, 0.536, 12.007], [3.333, 6.43, 12.099], [6.105, 8.131, 12.024], [3.695, 9.679, 12.486], [1.985, 4.314, 12.634], [5.799, 2.57, 12.89], [7.611, 9.92, 12.942], [4.314, 0.951, 14.152], [4.217, 4.027, 14.011], [7.371, 4.285, 13.935], [7.244, 1.152, 14.218], [5.662, 6.455, 14.042], [1.906, 2.389, 14.195], [0.523, 7.75, 13.994], [3.42, 7.982, 14.598], [1.721, 10.396, 14.523], [5.839, 9.48, 14.565], [2.082, 5.639, 14.69], [-0.386, 6.215, 16.418], [4.367, 5.311, 16.521], [1.581, 4.041, 16.674], [0.277, 9.251, 16.657], [5.189, 8.102, 16.967], [2.253, 7.356, 16.869], [1.054, 1.21, 16.646], [5.928, 11.36, 16.642], [3.408, 10.155, 16.624], [6.497, 3.241, 16.398], [3.725, 2.232, 16.49], [5.539, 6.189, 18.846], [2.676, 5.513, 19.05], [-0.056, 4.542, 18.774], [6.428, 9.771, 18.878], [3.227, 8.509, 19.131], [0.414, 7.506, 18.921], [-0.652, 1.648, 18.791], [4.148, 11.317, 19.026], [1.491, 10.557, 18.984], [4.871, 3.35, 18.727], [2.064, 2.651, 18.979]]}, "structure_relaxed_in_r2scan": {"lattice_angstrom": [[7.738, 0.0, 0.0], [0.0, 10.944, 0.0], [1.584, 5.076, 35.516]], "species": ["Ti", "Ti", "Ti", "Ti", "Ti", "Ti", "Ti", "Ti", "Ti", "Ti", "Ti", "P", "P", "P", "P", "Ti", "Ti", "Ti", "Ti", "Ti", "Ti", "Ti", "Ti", "Ti", "P", "Ti", "Ti", "Al", "P", "P", "P", "P", "Al", "Al", "Al", "Al", "Al", "P", "Al", "Al", "P", "P", "P", "Al", "P", "Al", "P", "Al", "P", "Al", "P", "Al", "P", "Al", "P", "Al", "P", "Al", "P", "Al", "P", "Al", "P", "Al", "P", "Al", "P", "Al", "P", "Al", "P", "Al", "P", "Al", "P", "Al", "P", "Al", "P", "Al", "P", "Al", "P", "Al", "P", "Al", "P", "Al", "P", "Al", "P", "Al", "P", "Al", "P", "Al", "P", "Al", "P", "P", "P", "Al", "P", "Al", "Al", "Al", "P", "Al", "Al", "Al", "P", "P", "P", "Al", "P", "Al", "Ti", "Ti", "Ti", "Ti", "Ti", "Ti", "Ti", "Ti", "Ti", "Ti", "P", "P", "P", "Ti", "Ti", "Ti", "Ti", "Ti", "Ti", "Ti", "Ti", "Ti", "Ti", "Ti", "Ti", "Ti", "Ti", "Ti", "Ti", "Ti", "Ti", "Ti", "Ti", "Ti", "Ti", "Ti", "Ti", "Ti", "Ti", "Ti", "Ti", "Ti", "Ti", "Ti", "Ti", "Ti"], "cartesian_positions_angstrom": [[3.734, 3.065, -14.774], [2.034, 7.958, -14.484], [5.161, 9.241, -14.57], [2.864, 10.648, -14.487], [5.761, 1.095, -14.369], [7.126, 7.134, -14.289], [6.421, 4.129, -14.34], [1.042, 2.012, -14.088], [4.463, 6.545, -14.326], [0.029, 10.106, -14.01], [1.607, 5.137, -13.878], [4.176, 4.592, -12.987], [3.614, 1.401, -12.972], [3.528, 8.776, -12.625], [0.133, 3.771, -12.334], [5.839, 8.114, -12.0], [1.008, 7.83, -11.94], [2.467, 3.133, -11.799], [5.459, 2.768, -11.94], [6.222, 5.544, -11.849], [5.147, 10.708, -11.924], [-0.09, 1.37, -11.698], [2.076, 10.772, -11.734], [3.197, 6.377, -11.689], [7.488, 9.857, -11.536], [1.048, 4.741, -10.219], [3.547, 8.711, -10.133], [4.099, 4.384, -10.032], [4.96, 6.746, -10.007], [1.804, 1.71, -9.8], [5.894, 1.512, -9.799], [1.877, 6.965, -9.683], [3.798, 0.372, -9.591], [0.071, 10.959, -9.421], [7.278, 6.967, -9.827], [5.815, 8.114, -7.907], [5.895, 2.758, -7.745], [0.032, 4.194, -7.855], [1.94, 8.265, -7.675], [1.901, 2.774, -7.645], [3.899, 9.671, -7.781], [3.906, 4.024, -7.691], [7.715, 9.579, -7.601], [0.002, 0.04, -5.731], [5.804, 6.87, -5.85], [-0.002, 5.47, -5.864], [5.827, 1.384, -5.805], [3.903, 0.025, -5.781], [1.956, 6.834, -5.804], [3.902, 5.473, -5.826], [1.951, 1.349, -5.778], [1.935, 2.736, -3.869], [0.0, 9.576, -3.869], [1.935, 8.208, -3.869], [0.0, 4.104, -3.869], [5.804, 2.736, -3.869], [3.869, 9.576, -3.869], [5.804, 8.208, -3.869], [3.869, 4.104, -3.869], [3.869, 5.472, -1.935], [1.935, 1.368, -1.935], [3.869, 10.944, -1.935], [1.935, 6.84, -1.935], [0.0, 5.472, -1.935], [5.804, 1.368, -1.935], [0.0, 10.944, -1.935], [5.804, 6.84, -1.935], [5.804, 8.208, 0.0], [3.869, 4.104, 0.0], [5.804, 2.736, 0.0], [3.869, 9.576, 0.0], [1.935, 8.208, 0.0], [0.0, 4.104, 0.0], [1.935, 2.736, 0.0], [0.0, 9.576, 0.0], [0.0, 0.0, 1.935], [5.804, 6.84, 1.935], [0.0, 5.472, 1.935], [5.804, 1.368, 1.935], [3.869, 0.0, 1.935], [1.935, 6.84, 1.935], [3.869, 5.472, 1.935], [1.935, 1.368, 1.935], [1.935, 2.736, 3.869], [0.0, 9.576, 3.869], [1.935, 8.208, 3.869], [0.0, 4.104, 3.869], [5.804, 2.736, 3.869], [3.869, 9.576, 3.869], [5.804, 8.208, 3.869], [3.869, 4.104, 3.869], [3.853, 5.546, 5.753], [1.953, 1.286, 5.781], [3.892, -0.061, 5.834], [1.93, 6.925, 5.854], [-0.006, 5.576, 5.722], [5.791, 1.328, 5.836], [-0.012, -0.037, 5.824], [5.788, 6.92, 5.863], [7.72, 4.036, 7.452], [3.838, 4.119, 7.588], [1.933, 2.736, 7.618], [0.007, 9.652, 7.849], [5.763, 2.749, 7.743], [5.879, 8.174, 7.904], [1.903, 8.204, 7.891], [3.866, 9.62, 7.966], [0.044, 4.75, 9.614], [3.802, 5.136, 9.684], [0.172, 0.04, 9.847], [1.876, 1.885, 9.813], [1.916, 6.738, 9.828], [5.873, 6.726, 9.918], [3.547, 10.971, 10.088], [5.779, 2.289, 10.066], [3.999, 8.398, 10.242], [5.703, 4.668, 11.606], [0.21, 2.766, 11.594], [3.622, 2.611, 11.616], [1.487, 8.739, 11.504], [5.979, 0.322, 11.775], [0.342, 6.089, 11.816], [1.609, 0.506, 12.023], [3.356, 6.394, 12.122], [6.16, 8.194, 11.988], [3.805, 9.704, 12.481], [1.96, 4.312, 12.634], [5.833, 2.562, 12.961], [7.652, 9.928, 12.99], [4.374, 0.922, 14.198], [4.207, 4.06, 13.96], [7.418, 4.317, 13.944], [7.316, 1.155, 14.256], [5.67, 6.441, 13.993], [1.967, 2.358, 14.172], [0.581, 7.729, 14.02], [3.463, 7.995, 14.546], [1.793, 10.389, 14.538], [5.876, 9.462, 14.621], [2.129, 5.652, 14.722], [-0.428, 6.236, 16.439], [4.42, 5.217, 16.51], [1.574, 3.991, 16.615], [0.332, 9.291, 16.668], [5.126, 8.029, 16.946], [2.233, 7.338, 16.84], [1.078, 1.182, 16.656], [5.885, 11.374, 16.636], [3.399, 10.118, 16.646], [6.477, 3.188, 16.359], [3.728, 2.192, 16.491], [5.475, 6.184, 18.847], [2.619, 5.508, 18.931], [-0.119, 4.532, 18.678], [6.356, 9.756, 18.803], [3.179, 8.513, 19.072], [0.34, 7.505, 18.861], [-0.677, 1.64, 18.76], [4.077, 11.307, 18.998], [1.451, 10.559, 18.996], [4.815, 3.321, 18.702], [2.021, 2.615, 18.939]]}}, {"contact_face": "(10-10)", "contact_strains_percent": [0.4, -3.2], "area_angstrom2": 105.9, "formula": "Al65P74Ti88", "electron_barrier_eV": 0.4, "hole_barrier_eV": 1.86, "interface_energy_J_per_m2": -0.98, "k_mesh": [4, 2, 1], "largest_force_eV_per_angstrom": 0.132, "relaxation_settled": true, "thickest_mixed_layer_angstrom": 3.5, "contact_atoms": 88, "contact_atoms_over_3.6_angstrom_from_the_semiconductors": 37, "structure_from_the_learned_potential": {"lattice_angstrom": [[-7.738, 5.472, 0.0], [-3.869, -10.944, 0.0], [-1.863, 3.047, 40.041]], "species": ["Ti", "Ti", "Ti", "Ti", "Ti", "Ti", "Ti", "Ti", "P", "P", "Ti", "Ti", "Ti", "Ti", "Ti", "P", "Ti", "P", "Ti", "Ti", "Ti", "Ti", "P", "Ti", "Ti", "Ti", "Ti", "Al", "Al", "Ti", "P", "P", "Ti", "P", "Al", "Al", "P", "P", "Al", "P", "Al", "Al", "P", "P", "P", "Al", "P", "P", "Al", "Al", "Al", "Al", "P", "Al", "Al", "Al", "Al", "P", "P", "Al", "P", "P", "P", "Al", "P", "Al", "P", "Al", "P", "Al", "P", "Al", "P", "Al", "P", "Al", "P", "Al", "P", "Al", "P", "Al", "P", "Al", "P", "Al", "P", "Al", "P", "Al", "P", "Al", "P", "Al", "P", "Al", "P", "Al", "P", "Al", "P", "Al", "P", "Al", "P", "Al", "P", "Al", "P", "Al", "P", "Al", "P", "Al", "P", "Al", "P", "Al", "P", "Al", "P", "Al", "P", "Al", "P", "Al", "P", "Al", "P", "Al", "P", "Al", "P", "P", "P", "P", "P", "Al", "P", "Al", "Al", "Al", "Al", "Al", "Al", "Al", "Al", "P", "P", "Al", "P", "P", "P", "Al", "P", "Al", "Ti", "P", "Ti", "Ti", "P", "Ti", "Ti", "Ti", "Ti", "Ti", "P", "Al", "P", "P", "P", "Ti", "Ti", "Ti", "Ti", "Ti", "Ti", "Ti", "Ti", "Ti", "Ti", "Ti", "Ti", "Ti", "Ti", "Ti", "Ti", "Ti", "Ti", "Ti", "Ti", "Ti", "Ti", "Ti", "Ti", "Ti", "Ti", "Ti", "Ti", "Ti", "Ti", "Ti", "Ti", "Ti", "Ti", "Ti", "Ti", "Ti", "Ti", "Ti", "Ti", "Ti", "Ti", "Ti", "Ti", "Ti", "Ti", "Ti", "Ti", "Ti", "Ti", "Ti", "Ti", "Ti", "Ti", "Ti", "Ti"], "cartesian_positions_angstrom": [[-8.466, 0.791, -17.281], [-9.834, -1.644, -17.301], [-5.033, -3.15, -17.114], [-10.752, -4.479, -17.121], [-3.908, -0.343, -17.023], [-7.244, 3.689, -16.994], [-5.926, -5.767, -16.668], [-6.79, -8.788, -16.528], [-5.128, 3.071, -15.883], [-1.164, -2.971, -15.542], [-8.712, -5.503, -15.496], [-6.401, 0.945, -15.562], [-3.13, -4.892, -15.62], [-7.81, -1.546, -15.446], [-4.26, -7.889, -15.539], [-5.355, -1.344, -15.376], [-1.423, -0.308, -15.44], [-9.633, -3.191, -15.394], [-5.707, -3.787, -14.562], [-3.217, -2.169, -14.36], [-4.006, 0.53, -14.064], [-7.342, -7.158, -14.002], [-5.711, -9.163, -13.983], [-7.518, 3.412, -13.762], [-8.614, 0.818, -13.658], [-10.928, -4.478, -13.691], [-9.991, -1.467, -13.55], [-8.126, -3.684, -13.464], [-4.889, -6.182, -13.617], [-6.333, -1.203, -13.142], [-6.215, 1.329, -13.163], [-3.387, -4.341, -13.197], [-1.791, -0.105, -12.396], [-4.033, -1.115, -11.986], [-5.392, -3.458, -11.929], [-1.878, -2.812, -11.832], [-7.225, 4.789, -11.78], [-8.249, -1.057, -11.715], [-5.807, -8.222, -11.618], [-7.655, -6.802, -11.592], [-5.746, 2.898, -11.457], [-9.725, -3.029, -11.405], [-3.847, -6.991, -11.506], [-1.95, 1.218, -9.774], [-2.006, -3.945, -9.707], [-3.965, -0.039, -9.783], [-5.728, -4.137, -9.688], [-5.875, 1.374, -9.669], [-7.885, 0.088, -9.7], [-3.805, -5.498, -9.646], [-7.65, -5.501, -9.644], [-7.65, 5.474, -9.578], [-9.571, -4.145, -9.41], [-5.782, -8.264, -7.783], [-5.806, -2.698, -7.778], [-5.788, 2.701, -7.711], [-1.975, -2.697, -7.721], [-3.896, -1.328, -7.792], [-7.728, -1.304, -7.765], [-9.621, -2.681, -7.596], [-3.856, -6.869, -7.723], [-7.7, -6.895, -7.743], [-7.731, 4.061, -7.715], [-3.873, 0.001, -5.807], [-5.808, -4.082, -5.844], [-7.711, -5.492, -5.802], [-5.796, 1.364, -5.782], [-7.726, 5.465, -5.79], [-1.952, -4.104, -5.818], [-3.889, -5.471, -5.794], [-1.923, 1.352, -5.83], [-7.737, 0.017, -5.791], [-9.65, -4.135, -5.761], [-5.804, -8.208, -3.869], [-3.869, -1.368, -3.869], [-5.804, -2.736, -3.869], [-7.738, -6.84, -3.869], [-9.673, -2.736, -3.869], [-7.738, 4.104, -3.869], [-1.935, -2.736, -3.869], [-3.869, -6.84, -3.869], [-5.804, 2.736, -3.869], [-7.738, -1.368, -3.869], [-3.869, -5.472, -1.935], [-1.935, 1.368, -1.935], [-3.869, 0.0, -1.935], [-5.804, -4.104, -1.935], [-7.738, 0.0, -1.935], [-9.673, -4.104, -1.935], [-7.738, 5.472, -1.935], [-1.935, -4.104, -1.935], [-7.738, -5.472, -1.935], [-5.804, 1.368, -1.935], [-1.935, -2.736, 0.0], [-3.869, -6.84, 0.0], [-5.804, -8.208, 0.0], [-3.869, -1.368, 0.0], [-5.804, 2.736, 0.0], [-7.738, -1.368, 0.0], [-9.673, -2.736, 0.0], [-7.738, 4.104, 0.0], [-5.804, -2.736, 0.0], [-7.738, -6.84, 0.0], [-7.738, 5.472, 1.935], [-1.935, -4.104, 1.935], [-3.869, -5.472, 1.935], [-1.935, 1.368, 1.935], [-7.738, -5.472, 1.935], [-5.804, 1.368, 1.935], [-7.738, 0.0, 1.935], [-9.673, -4.104, 1.935], [-3.869, 0.0, 1.935], [-5.804, -4.104, 1.935], [-9.673, -2.736, 3.869], [-7.738, 4.104, 3.869], [-1.935, -2.736, 3.869], [-3.869, -6.84, 3.869], [-5.804, -2.736, 3.869], [-7.738, -6.84, 3.869], [-5.804, 2.736, 3.869], [-7.738, -1.368, 3.869], [-5.804, -8.208, 3.869], [-3.869, -1.368, 3.869], [-7.747, 0.032, 5.788], [-9.668, -4.128, 5.806], [-7.747, 5.449, 5.796], [-1.955, -4.084, 5.835], [-3.873, -0.009, 5.802], [-5.8, -4.113, 5.798], [-7.732, -5.494, 5.795], [-5.802, 1.379, 5.852], [-3.87, -5.464, 5.765], [-1.937, 1.338, 5.794], [-3.889, -6.898, 7.65], [-7.737, -6.9, 7.723], [-7.793, 4.058, 7.732], [-7.706, -1.348, 7.727], [-5.774, -2.663, 7.646], [-3.856, -1.295, 7.816], [-9.634, -2.707, 7.684], [-5.805, -8.278, 7.731], [-5.858, 2.734, 7.815], [-1.999, -2.781, 7.818], [-7.592, -5.419, 9.518], [-7.728, 5.536, 9.54], [-4.068, -5.696, 9.636], [-3.933, 0.287, 9.62], [-9.604, -4.112, 9.605], [-5.772, -3.861, 9.628], [-7.623, -0.073, 9.732], [-1.943, -4.327, 9.677], [-1.845, 1.49, 9.831], [-5.863, 1.62, 9.918], [-10.24, -2.601, 11.317], [-7.479, -7.013, 11.495], [-8.664, 2.297, 11.498], [-5.853, -5.109, 11.66], [-7.393, 4.651, 11.752], [-6.16, -2.259, 11.764], [-5.214, -7.852, 11.819], [-4.344, -0.513, 11.853], [-1.957, -0.183, 11.85], [-2.931, -5.407, 11.957], [-8.983, -5.116, 11.957], [-5.765, 3.033, 12.197], [-6.585, 0.457, 12.383], [-8.504, -1.11, 12.331], [-3.166, -2.668, 12.721], [-7.357, -3.857, 13.184], [-4.601, -6.235, 13.51], [-5.49, -9.541, 13.45], [-3.979, 1.654, 13.652], [-11.038, -4.954, 13.848], [-7.067, -6.293, 13.906], [-8.2, 3.307, 13.923], [-10.174, -2.158, 13.974], [-9.076, 0.617, 14.073], [-5.161, -3.828, 14.147], [-4.637, -0.976, 14.27], [-7.288, -1.676, 14.493], [-6.473, 1.117, 15.114], [-5.59, 3.842, 15.03], [-5.105, -8.077, 15.212], [-8.471, -4.264, 15.277], [-2.034, -0.069, 15.266], [-2.931, -2.839, 15.454], [-3.676, -5.631, 15.617], [-8.603, 1.923, 16.784], [-4.263, 0.588, 16.66], [-9.191, -0.949, 16.549], [-5.357, -2.226, 16.677], [-10.659, -3.484, 16.574], [-6.173, -5.009, 16.738], [-7.634, 4.64, 16.612], [-7.311, -7.644, 16.66], [-3.486, -4.284, 17.928], [-6.914, -0.125, 17.776], [-4.557, -7.004, 17.859], [-7.89, -2.954, 17.775], [-1.616, 1.266, 17.738], [-8.927, -5.598, 17.753], [-2.572, -1.432, 17.805], [-6.01, 2.578, 17.773], [-9.02, 0.565, 19.573], [-4.806, -0.829, 19.304], [-10.08, -2.182, 19.283], [-5.73, -3.56, 19.349], [-11.09, -4.921, 19.359], [-6.705, -6.293, 19.314], [-8.122, 3.31, 19.468], [-3.801, 1.969, 19.265], [-4.013, -5.671, 20.425], [-7.68, -1.558, 20.581], [-4.953, -8.392, 20.432], [-8.466, -4.253, 20.266], [-2.177, -0.084, 20.389], [-5.445, 4.039, 20.391], [-3.041, -2.887, 20.294], [-6.284, 1.242, 20.509], [-9.767, -0.671, 22.51], [-5.332, -2.015, 21.734], [-10.356, -3.391, 22.003], [-6.484, -4.817, 21.796], [-7.489, 4.804, 21.923], [-7.207, -7.714, 21.829], [-8.498, 2.028, 22.103], [-4.163, 0.594, 22.355]]}, "structure_relaxed_in_r2scan": {"lattice_angstrom": [[-7.738, 5.472, 0.0], [-3.869, -10.944, 0.0], [-1.94, 3.11, 39.949]], "species": ["Ti", "Ti", "Ti", "Ti", "Ti", "Ti", "Ti", "Ti", "P", "P", "Ti", "Ti", "Ti", "Ti", "Ti", "P", "Ti", "P", "Ti", "Ti", "Ti", "Ti", "P", "Ti", "Ti", "Ti", "Ti", "Al", "Al", "Ti", "P", "P", "Ti", "P", "Al", "Al", "P", "P", "Al", "P", "Al", "Al", "P", "P", "P", "Al", "P", "P", "Al", "Al", "Al", "Al", "P", "Al", "Al", "Al", "Al", "P", "P", "Al", "P", "P", "P", "Al", "P", "Al", "P", "Al", "P", "Al", "P", "Al", "P", "Al", "P", "Al", "P", "Al", "P", "Al", "P", "Al", "P", "Al", "P", "Al", "P", "Al", "P", "Al", "P", "Al", "P", "Al", "P", "Al", "P", "Al", "P", "Al", "P", "Al", "P", "Al", "P", "Al", "P", "Al", "P", "Al", "P", "Al", "P", "Al", "P", "Al", "P", "Al", "P", "Al", "P", "Al", "P", "Al", "P", "Al", "P", "Al", "P", "Al", "P", "Al", "P", "P", "P", "P", "P", "Al", "P", "Al", "Al", "Al", "Al", "Al", "Al", "Al", "Al", "P", "P", "Al", "P", "P", "P", "Al", "P", "Al", "Ti", "P", "Ti", "Ti", "P", "Ti", "Ti", "Ti", "Ti", "Ti", "P", "Al", "P", "P", "P", "Ti", "Ti", "Ti", "Ti", "Ti", "Ti", "Ti", "Ti", "Ti", "Ti", "Ti", "Ti", "Ti", "Ti", "Ti", "Ti", "Ti", "Ti", "Ti", "Ti", "Ti", "Ti", "Ti", "Ti", "Ti", "Ti", "Ti", "Ti", "Ti", "Ti", "Ti", "Ti", "Ti", "Ti", "Ti", "Ti", "Ti", "Ti", "Ti", "Ti", "Ti", "Ti", "Ti", "Ti", "Ti", "Ti", "Ti", "Ti", "Ti", "Ti", "Ti", "Ti", "Ti", "Ti", "Ti", "Ti"], "cartesian_positions_angstrom": [[-8.414, 0.716, -17.205], [-9.74, -1.738, -17.213], [-4.943, -3.192, -17.05], [-10.411, -4.992, -16.73], [-3.854, -0.294, -17.042], [-7.47, 3.507, -17.264], [-5.672, -5.822, -16.814], [-6.951, -8.675, -16.389], [-5.332, 3.537, -15.956], [-1.168, -3.003, -15.531], [-7.881, -5.396, -15.141], [-6.149, 1.1, -15.622], [-3.076, -4.937, -15.625], [-7.744, -1.449, -15.341], [-4.098, -8.247, -15.693], [-5.283, -1.291, -15.38], [-1.4, -0.246, -15.455], [-9.404, -3.288, -15.3], [-5.645, -3.672, -14.491], [-3.19, -2.183, -14.329], [-3.915, 0.419, -13.977], [-8.01, -7.828, -13.769], [-5.716, -9.145, -14.032], [-7.378, 3.531, -13.912], [-8.544, 0.792, -13.68], [-10.911, -4.475, -13.677], [-10.175, -1.478, -13.642], [-7.945, -3.306, -13.232], [-5.294, -6.364, -14.043], [-6.212, -1.062, -13.115], [-6.09, 1.448, -13.231], [-3.458, -4.433, -13.238], [-1.728, -0.104, -12.435], [-3.947, -1.134, -11.907], [-5.184, -3.314, -11.893], [-1.837, -2.866, -11.877], [-7.277, 4.735, -11.741], [-8.283, -1.067, -11.811], [-5.919, -8.289, -11.637], [-7.721, -6.792, -11.589], [-5.811, 2.908, -11.386], [-9.915, -2.946, -11.409], [-4.028, -6.941, -11.623], [-1.966, 1.254, -9.722], [-2.009, -3.985, -9.74], [-3.938, -0.035, -9.758], [-5.758, -4.094, -9.718], [-5.892, 1.33, -9.65], [-7.899, 0.031, -9.729], [-3.86, -5.497, -9.725], [-7.679, -5.474, -9.672], [-7.687, 5.491, -9.573], [-9.614, -4.118, -9.454], [-5.797, -8.228, -7.785], [-5.812, -2.714, -7.783], [-5.802, 2.703, -7.723], [-1.982, -2.723, -7.756], [-3.899, -1.344, -7.776], [-7.739, -1.322, -7.765], [-9.65, -2.68, -7.628], [-3.87, -6.842, -7.759], [-7.728, -6.866, -7.752], [-7.746, 4.061, -7.716], [-3.873, 0.0, -5.816], [-5.816, -4.085, -5.832], [-7.726, -5.485, -5.812], [-5.802, 1.365, -5.782], [-7.742, 5.467, -5.803], [-1.952, -4.101, -5.818], [-3.89, -5.471, -5.817], [-1.933, 1.367, -5.827], [-7.742, 0.012, -5.808], [-9.668, -4.123, -5.767], [-5.804, -8.208, -3.869], [-3.869, -1.368, -3.869], [-5.804, -2.736, -3.869], [-7.738, -6.84, -3.869], [-9.673, -2.736, -3.869], [-7.738, 4.104, -3.869], [-1.935, -2.736, -3.869], [-3.869, -6.84, -3.869], [-5.804, 2.736, -3.869], [-7.738, -1.368, -3.869], [-3.869, -5.472, -1.935], [-1.935, 1.368, -1.935], [-3.869, 0.0, -1.935], [-5.804, -4.104, -1.935], [-7.738, 0.0, -1.935], [-9.673, -4.104, -1.935], [-7.738, 5.472, -1.935], [-1.935, -4.104, -1.935], [-7.738, -5.472, -1.935], [-5.804, 1.368, -1.935], [-1.935, -2.736, 0.0], [-3.869, -6.84, 0.0], [-5.804, -8.208, 0.0], [-3.869, -1.368, 0.0], [-5.804, 2.736, 0.0], [-7.738, -1.368, 0.0], [-9.673, -2.736, 0.0], [-7.738, 4.104, 0.0], [-5.804, -2.736, 0.0], [-7.738, -6.84, 0.0], [-7.738, 5.472, 1.935], [-1.935, -4.104, 1.935], [-3.869, -5.472, 1.935], [-1.935, 1.368, 1.935], [-7.738, -5.472, 1.935], [-5.804, 1.368, 1.935], [-7.738, 0.0, 1.935], [-9.673, -4.104, 1.935], [-3.869, 0.0, 1.935], [-5.804, -4.104, 1.935], [-9.673, -2.736, 3.869], [-7.738, 4.104, 3.869], [-1.935, -2.736, 3.869], [-3.869, -6.84, 3.869], [-5.804, -2.736, 3.869], [-7.738, -6.84, 3.869], [-5.804, 2.736, 3.869], [-7.738, -1.368, 3.869], [-5.804, -8.208, 3.869], [-3.869, -1.368, 3.869], [-7.737, 0.034, 5.802], [-9.667, -4.12, 5.799], [-7.751, 5.465, 5.802], [-1.943, -4.073, 5.838], [-3.868, -0.008, 5.823], [-5.787, -4.11, 5.785], [-7.725, -5.48, 5.801], [-5.794, 1.388, 5.847], [-3.854, -5.463, 5.784], [-1.94, 1.359, 5.803], [-3.866, -6.88, 7.675], [-7.726, -6.871, 7.724], [-7.79, 4.08, 7.728], [-7.689, -1.358, 7.714], [-5.761, -2.679, 7.657], [-3.849, -1.296, 7.834], [-9.622, -2.706, 7.69], [-5.788, -8.25, 7.755], [-5.85, 2.76, 7.812], [-1.978, -2.785, 7.855], [-7.63, -5.411, 9.549], [-7.732, 5.513, 9.568], [-4.017, -5.749, 9.709], [-3.93, 0.268, 9.656], [-9.631, -4.093, 9.608], [-5.745, -3.904, 9.624], [-7.553, -0.12, 9.733], [-1.885, -4.37, 9.673], [-1.841, 1.49, 9.823], [-5.867, 1.623, 9.876], [-10.26, -2.523, 11.292], [-7.507, -7.009, 11.514], [-8.746, 2.419, 11.419], [-5.885, -5.104, 11.676], [-7.395, 4.655, 11.784], [-6.136, -2.266, 11.827], [-5.239, -7.848, 11.788], [-4.397, -0.402, 11.923], [-1.98, -0.192, 11.851], [-2.923, -5.271, 12.056], [-9.001, -5.088, 11.999], [-5.785, 3.018, 12.187], [-6.686, 0.453, 12.393], [-8.516, -1.205, 12.424], [-3.187, -2.57, 12.714], [-7.373, -3.845, 13.213], [-4.609, -6.263, 13.5], [-5.525, -9.52, 13.431], [-4.039, 1.624, 13.641], [-11.072, -4.989, 13.861], [-7.074, -6.346, 13.907], [-8.212, 3.218, 13.887], [-10.243, -2.215, 13.986], [-9.068, 0.526, 14.146], [-5.13, -3.795, 14.073], [-4.662, -0.989, 14.315], [-7.311, -1.737, 14.644], [-6.52, 1.084, 15.105], [-5.631, 3.79, 15.014], [-5.113, -8.086, 15.252], [-8.52, -4.344, 15.248], [-2.091, -0.071, 15.265], [-2.912, -2.906, 15.428], [-3.751, -5.6, 15.607], [-8.635, 1.863, 16.883], [-4.335, 0.547, 16.717], [-9.321, -0.956, 16.56], [-5.282, -2.297, 16.744], [-10.702, -3.563, 16.544], [-6.191, -5.036, 16.726], [-7.696, 4.562, 16.658], [-7.328, -7.685, 16.666], [-3.531, -4.366, 17.974], [-7.005, -0.22, 17.762], [-4.527, -7.013, 17.855], [-7.946, -2.993, 17.671], [-1.663, 1.226, 17.702], [-8.963, -5.637, 17.654], [-2.606, -1.505, 17.767], [-6.004, 2.532, 17.763], [-9.078, 0.524, 19.601], [-4.874, -0.873, 19.263], [-10.062, -2.183, 19.237], [-5.803, -3.608, 19.333], [-11.116, -4.949, 19.274], [-6.739, -6.319, 19.254], [-8.134, 3.273, 19.423], [-3.784, 1.922, 19.403], [-4.039, -5.778, 20.511], [-7.674, -1.602, 20.493], [-4.898, -8.384, 20.36], [-8.51, -4.32, 20.169], [-2.241, -0.204, 20.301], [-5.448, 4.003, 20.252], [-3.066, -2.926, 20.264], [-6.382, 1.204, 20.399], [-9.652, -0.548, 22.552], [-5.303, -2.051, 21.664], [-10.219, -3.161, 21.96], [-6.505, -4.906, 21.723], [-7.409, 4.938, 21.825], [-7.11, -7.599, 21.826], [-8.404, 2.162, 22.154], [-4.26, 0.583, 22.237]]}}], "notes_on_the_results": {"notes": ["in cells 1, 2, 3 and 4 the two interfaces together are rich in the semiconductor's anions, as the search could choose among a face's endings and add atoms; a real contact with fewer to draw on could have another barrier", "the chemical potentials given are in the middle of the range that the two crystals allow; the search could add or remove atoms at those, as if from a reservoir, and the interface energy includes what that gained; had the two crystals been their only source, with pure elements left over, the same cells would give about −0.5 J/m², or less if those elements reacted in turn", "in all of its cells the two crystals have mixed, so the interface isn't abrupt: the barrier there is that of the mixed layer found, and not of the contact's own crystal and face, and the interface energy includes the heat of that reaction, as far as this thin cell and short search let it go", "in cell 1 the thin contact has sheared, changed its structure or lost its order, as most atoms in its middle have left its crystal's sites, and the interface energy includes what that gained"]}, "run_times": ["structure search with the learned potential PET-MAD, 6 runs (130 to 227 atoms): 505 to 1,370 s each on 16 vCPUs (AMD EPYC).", "r²SCAN relaxation in our DFT code, 4 runs (130 to 227 atoms): 81 to 814 s each on 16 vCPUs (AMD EPYC).", "r²SCAN single point in our DFT code (130 atoms): 661 s on 16 vCPUs (AMD EPYC).", "r²SCAN single point in our DFT code, 2 runs (138 to 162 atoms): 111 to 117 s each on 16 vCPUs (AMD EPYC).", "r²SCAN single point in our DFT code (227 atoms): 188 s on 60 vCPUs (AMD EPYC)."]}